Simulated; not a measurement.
{"formula": "Ti4C3P", "space_group": "R-3m", "property": "Bader charges", "method": {"name": "r²SCAN, with Bader's analysis of the density", "program": "our DFT code", "known_error": "In our tests on over 100 crystals, our DFT code's and VASP's mean charges of an element differed by 0.01 e in the median, and by about 0.3 e at most, in perchlorates, where our DFT code's match a calculation with all the electrons."}, "notes": ["Sites are numbered by element in the order of the structure's list, and are given only where an element's atoms differ by 0.05 e or more.", "A Bader charge is not an oxidation state: in a salt it's usually smaller, and in an alloy it also counts how the atoms share the space.", "Our own script averages the atoms' charges, and gives any maximum of the density on a bond between two like atoms of a non-metal or metalloid to those atoms.", "Electrons between the atoms, as in an electride, count as an atom's unless the density has a maximum there."], "structure": {"cell": {"a": 3.137, "c": 32.008}, "sites": [["Ti", "6c", 0, 0, 0.1124], ["Ti", "6c", 0, 0, 0.3708], ["C", "3a", 0, 0, 0], ["C", "6c", 0, 0, 0.255], ["P", "3b", 0, 0, 0.5]], "relaxed_in": "r²SCAN", "starting_structure": "a calculated one, made by putting other elements into a structure from the Materials Project or the Crystallography Open Database and relaxing it with the learned potential PET-OMat"}, "values": {"mean_charges_e": {"Ti": 1.72, "C": -1.87, "P": -1.28}, "charges_of_unlike_sites_e": {"Ti1": 1.67, "Ti2": 1.77}, "mean_basin_volumes_Å3": {"Ti": 8.2, "C": 13.0, "P": 19.0}}, "ground_state": {"method": "r²SCAN", "program": "our DFT code", "energy_above_hull_meV_per_atom": 40, "magnetic_order": "none"}, "run_times": {"this_property": ["Our DFT code, r²SCAN single point with Bader charges (8 atoms, 1,024 k-points): 14 s on 4 vCPUs (AMD EPYC)."]}}